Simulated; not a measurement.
{"formula": "Rh2GeBi", "space_group": "Pmc2_1", "property": "optical response and colour of a metal", "method": {"name": "r²SCAN", "program": "dft", "known_error": "In our tests on 21 metals, its reflectance near 633 nm missed the measured one by 4 percentage points in the median, but by 19 to 28 in copper, TiN and AuAl₂, and in an earlier test by 38 in VN."}, "notes": ["The spectrum is that of independent particles, without local fields or spin–orbit coupling. The free electrons' damping isn't calculated, but taken as 0.1 eV. The transitions between bands are smeared by 0.1 eV, and their lifetimes, which would smooth peaks and dips, are left out.", "A reflectance is a flat surface's at normal incidence, and the colour is that of its mirror reflection in daylight. They and ε are means over polarisations. The film is free-standing and has that mean ε, and the sunlight is AM1.5G. The sphere is far smaller than the wavelength, and a value for a range is a mean over photon energy.", "The lowest plasmon is taken as the first energy at which ε₁ rises through zero with an ε₂ under 2, or under 5 if that zero is sharp. The strongest peak of energy loss can lie far higher. Over 8 eV ε₁ often grazes zero, so the plasmon can be many eV wide, and another zero could have counted. Its energy hasn't been tested against measurement."], "structure": {"cell": {"a": 3.755, "b": 6.697, "c": 5.78}, "sites": [["Rh", "2a", 0, 0.0914, 0], ["Rh", "2b", 0.5, 0.4683, 0.0304], ["Ge", "2a", 0, 0.3677, 0.7442], ["Bi", "2b", 0.5, 0.1591, 0.3386]], "relaxed_in": "r²SCAN", "starting_structure": "a calculated one from the Open Quantum Materials Database"}, "values": {"unscreened_plasma_energy_of_free_electrons_eV": 3.37, "least_unscreened_plasma_energy_over_polarisations_eV": 2.45, "polarisation_of_plasmon_and_onset": "along a", "lowest_plasmon_eV": 18.46, "interband_onset_eV": null, "reflectance_percent": {"450 nm": 50, "550 nm": 53, "633 nm": 56, "650 nm": 56}, "permittivity_at_633_nm": {"ε1": 4.1, "ε2": 25}, "interband_ε2": {"0.5 eV": 21, "0.75 eV": 26, "1 eV": 29, "1.25 eV": 25, "1.5 eV": 24, "2 eV": 24, "3 eV": 16, "5 eV": 12}, "colour_CIELAB": {"L*": 78, "a*": 0, "b*": 4, "C*": 4}, "sunlight_absorbed_by_an_opaque_piece_percent": 46, "daylight_through_a_10_nm_film_percent": 21, "width_of_hyperbolic_range_eV": 0.0, "absorption_of_a_small_sphere_in_water_um2_per_um3": {"400 to 700 nm": 13, "700 to 1350 nm": 3.5}, "mean_interband_ε2_from_800_to_2500_nm": 26}, "ground_state": {"method": "r²SCAN", "program": "dft", "energy_above_hull_meV_per_atom": 81, "magnetic_order": "none"}, "notes_on_the_results": {"notes": ["The free electrons' plasma energy is 3.37 eV (4.7 along a, 2.5 along b and 2.4 along c). The plasmon is given for light polarised along a, where the crystal conducts best. That polarisation's ε₁ first rises through zero at 0.67 eV, but with an ε₂ of 33 that is too damped to count as a plasmon. The lowest zero that is sharp, or has little loss, is the plasmon at 18.46 eV.", "Up to 8 eV, the mean ε₂ of the transitions between bands has local peaks of 30 at 1.0 eV and 28 at 1.8 eV. For light polarised along a, the ε₂ of the transitions between bands is already over 1 at 0.3 eV, the lowest energy that is looked at, so no onset is given. A clear window, in which it stays under 1 just above the plasmon, is looked for only where the plasmon lies under 5 eV.", "At 633 nm, by axis, ε is −2.6 + 24i along a, 0.98 + 31i along b and 14 + 20i along c. Depending on the polarisation, it reflects 59% along a, 60% along b and 48% along c, a contrast of 12 points.", "The absorption of a small sphere of it in water has no strong, clear peak between 0.5 and 5 eV, but rises to 43 μm² per μm³ by 5 eV. The sphere's plasmon needs ε₁ near −3.5 and a small ε₂.", "From 1.82 eV to 2.67 eV, ε₁ is negative for one polarisation and positive for another, and that is the widest of several such stretches. But to count as hyperbolic it has to be larger in size than ε₂ in both, and no such range is 0.05 eV wide. Within that stretch it comes nearest at 2.16 eV, where ε is −3.3 + 20i along a, −0.61 + 22i along b and 15 + 20i along c."]}, "run_times": {"this_property": ["r²SCAN single point with independent-particle optics (8 atoms, 420 k-points, 210-point k-mesh for the optics, 127 bands, k·p interpolation between the k-points): 2.8 min on 4 vCPUs (Intel Xeon)."]}}